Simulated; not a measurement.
{"formula": "Tl6SI4", "space_group": "P4/mnc", "property": "relaxed structure and ground state", "method": {"name": "r²SCAN+D3", "program": "dft", "in_general": "The crystal is relaxed with density functional theory in a plane-wave PAW code, using r²SCAN+D3, with spin. That is r²SCAN, a meta-GGA functional, with the D3(BJ) correction for dispersion forces. DFT starts from a learned potential's guess (PET-MAD or PET-OMat) where that lies near the starting structure, and from the starting structure too where the guess goes far. A few collinear magnetic orders are tried wherever a moment survives, and the relaxation keeps the starting symmetry unless such an order lowers it. All this is at 0 K, for perfectly ordered crystals, without zero-point energy, spin–orbit coupling or a Hubbard U. D3 adds an attraction between pairs of atoms, whose strength goes by their elements and their numbers of neighbours. It is used with Becke–Johnson damping and without its three-body term. D4 has one, but its pair terms differ too, since they depend on charges and have other fitted numbers. In the binding between layers, chains or molecules, that difference outweighed the triples in about half of 38 crystals that we compared. For some elements the pairs' strength can change abruptly with the number of neighbours, which put steps of up to 75 meV per atom in the energies of their measured crystals as we scaled the cells. Such steps turned up with Cr, Mn, Fe, Co, Ni, Ge, Mo, Tc, Ru, Pd, In, Sn, W, Re, Tl and Pb, though seldom with some of them.", "caveats": ["Spin–orbit coupling, which is left out, may narrow this gap. In our tests on 202 insulators with thallium, pooled over methods from PBE and r²SCAN to hybrids and G₀W₀, it took 0.15 eV off the gap in the median, and up to 1.0."]}, "notes": ["The dispersion term of r²SCAN+D3 can change abruptly with an atom's number of neighbours. As we scaled measured crystals' cells, this put steps of up to 6 meV per atom in the energies of some with Tl. We didn't check this crystal or its elements' references for such a step. One could make its cell and energy wrong."], "structure": {"cell": {"a": 9.185, "c": 9.682}, "sites": [["Tl", "4e", 0, 0, 0.2986], ["Tl", "8h", 0.1063, 0.309, 0], ["S", "2a", 0, 0, 0], ["I", "8g", 0.1635, 0.6635, 0.25]], "relaxed_in": "r²SCAN+D3", "starting_structure": "a measured one from the Crystallography Open Database", "before_relaxation": {"space_group": "P4/mnc", "cell": {"a": 9.176, "c": 9.588}, "sites": [["Tl", "4e", 0, 0, 0.2984], ["Tl", "8h", 0.1076, 0.3101, 0], ["S", "2a", 0, 0, 0], ["I", "8g", 0.1623, 0.6623, 0.25]]}}, "values": {"volume_Å3_per_atom": 37.13, "density_g_per_cm3": 7.18, "formation_energy_eV_per_atom": -0.667, "band_gap_eV": 1.86, "least_direct_gap_eV": 1.86, "magnetic_order": "none"}, "measured": ["Measured at an unlisted temperature: a = 9.176 Å and c = 9.588 Å (Nguyen et al., Chemistry of Materials, 2013; COD 4001792). The relaxed volume is 1.2% larger. In the measured cell, the relaxed fractional coordinates put every atom within 0.02 Å of its measured place."], "notes_on_the_results": {"notes": ["Relaxed Tl₆SI₄: space group P4/mnc, 22 atoms in the primitive cell, 37.13 Å³ per atom, 7.18 g/cm³", "Neighbours: Tl1 has 1 S at 2.89 Å and 4 I at 3.47 Å. Tl2 has 1 S at 3.00 Å, 6 I (2 at 3.47, 2 at 3.48 and 2 at 4.09 Å) and 1 Tl at 4.02 Å. S has 6 Tl (2 at 2.89 and 4 at 3.00 Å). I has 8 Tl (4 at 3.47, 2 at 3.48 and 2 at 4.09 Å). The shortest Tl–Tl distance is 3.90 Å.", "Formation energy: −0.667 eV per atom, from hcp Tl (space group P6_3/mmc), orthorhombic S₈ (space group Fddd) and solid I₂ (space group Cmce).", "Magnetism: no moments survive from a start with parallel spins.", "Band gap (r²SCAN+D3): 1.86 eV, direct, at Γ. Spin–orbit coupling, which is left out, may narrow this gap. In our tests on 202 insulators with thallium, pooled over methods from PBE and r²SCAN to hybrids and G₀W₀, it took 0.15 eV off the gap in the median, and up to 1.0."]}, "run_times": {"this_calculation": ["r²SCAN+D3 single point (22 atoms, 3×3×3 k-mesh, spin-polarised): 25 s on 4 vCPUs (AMD EPYC).", "r²SCAN+D3 relaxation, 2 runs (22 atoms): 13 s (3×3×3 k-mesh, 6 steps) and 17 s (54 k-points, 2 steps) on 16 vCPUs.", "r²SCAN+D3 single point with band energies (22 atoms, 3×3×3 k-mesh, bands at 52 k-points): 18 s on 16 vCPUs (AMD EPYC).", "r²SCAN+D3 single point with band energies (22 atoms, 3×3×3 k-mesh, bands at 5 k-points): 12 s on 4 vCPUs (AMD EPYC).", "s-dftd3, D3 dispersion energies at several volumes (22 atoms): 1 s on 4 vCPUs (AMD EPYC).", "Together these used 15 vCPU-minutes."]}}